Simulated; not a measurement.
{"formula": "Na2Ga2Te3Se", "space_group": "C2", "property": "effective masses", "method": {"name": "r²SCAN+rVV10 without spin–orbit coupling or phonons, as the bare bands' conductivity masses, averaged over each edge's carriers at 300 K", "program": "The DFT code and BoltzTraP2 26.3.1", "known_error": "In our tests against HSE06 with spin–orbit coupling, r²SCAN's mean masses were 8% off for the electrons of 12 semiconductors and 13% off for the holes of nine, which were mostly too light."}, "notes": ["A carrier's mass is the harmonic mean over directions.", "The distance to the next band is the least at one k-point, among the states within 0.1 eV of the edge.", "Spin–orbit coupling on its heavy atoms can change the masses markedly.", "The remaining notes are on the crystal's structure and ground state.", "The gap in r²SCAN+rVV10 is typically 20 to 30% too narrow, by our tests.", "With spin–orbit coupling a gap in r²SCAN+rVV10 is usually too narrow, so it needn't be nearer the real one than the gap without."], "structure": {"cell": {"a": 11.927, "b": 7.109, "c": 6.978, "beta": 123.35}, "sites": [["Na", "4c", 0.1032, 0, 0.8426], ["Ga", "4c", 0.1216, 0.4724, 0.3802], ["Te", "2a", 0, 0.6686, 0], ["Te", "4c", 0.2488, 0.7243, 0.7019], ["Se", "2b", 0, 0.2904, 0.5]], "relaxed_in": "r²SCAN+rVV10", "starting_structure": "a calculated one from the Open Quantum Materials Database"}, "values": {"electron_mass_mₑ": 0.25, "electron_masses_by_direction_mₑ": {"at 17° from c": 0.22, "along b": 0.25, "at 17° from the normal to the bc plane": 0.28}, "electron_density_of_states_mass_mₑ": 0.24, "effective_density_of_conduction_states_at_300_K_per_cm3": 2.9e+18, "conduction_bottom_at": "Γ", "distance_to_the_next_conduction_band_eV": 0.72, "hole_mass_mₑ": 0.55, "hole_masses_by_direction_mₑ": {"at 6° from the normal to the bc plane": 0.32, "at 6° from c": 0.84, "along b": 0.91}, "hole_density_of_states_mass_mₑ": 0.57, "effective_density_of_valence_states_at_300_K_per_cm3": 1.1e+19, "valence_top_at": "Γ", "distance_to_the_next_valence_band_eV": 0.48}, "ground_state": {"method": "r²SCAN+rVV10", "program": "dft", "energy_above_hull_meV_per_atom": 20, "magnetic_order": "none"}, "run_times": {"this_property": ["r²SCAN+rVV10 single point with band energies, 6 runs (8 atoms, 48 k-points): from 8 s (bands at 68 k-points) to 32 s (bands at 320 k-points) on 16 vCPUs, summing to 92 s.", "BoltzTraP2, band interpolation and Boltzmann transport (8 atoms, 3 bands, 669 irreducible k-points): 24 s on 4 vCPUs (Intel Xeon).", "Together these used 26 vCPU-minutes."]}}